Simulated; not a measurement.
{"formula": "Ti5Si4", "space_group": "Pnma", "property": "shifts of the vibrations at Γ with pressure", "method": {"name": "harmonic modes at Γ, from force constants by perturbation theory in r²SCAN, in cells with 2% less and more volume, with the shape and atoms relaxed", "program": "The DFT code, with our own scripts for the modes and their slopes", "known_error": "In our only test on a metal, Sb, the slope was nearly twice the measured one, while in 14 insulators without moments, half of 62 measured slopes, all under 10 cm⁻¹ per GPa, were met within 0.4."}, "notes": ["A Grüneisen parameter is −d ln ν/d ln V, and a slope is that times the frequency over the bulk modulus, both at zero pressure and 0 K.", "In our tests, two codes' Grüneisen parameters differed by up to 0.15 for lines above 170 cm⁻¹, and mostly by up to 0.4 for those from 90 to 150, and none under 90 was compared. For a line near 90 cm⁻¹ that pressure softens fast, they were −5.9 and −4.4.", "The k-points can move a metal's low modes far: in our tests a denser mesh raised one by half in one metal, and made a large imaginary one real in another."], "caution": "Some of these results are doubtful; see the notes after them.", "values": {"highest_mode_slope_cm-1_per_GPa": 4.6, "highest_mode_gruneisen_parameter": 1.39, "least_gruneisen_parameter_of_modes_from_50_cm-1": 0.9, "modes": [{"frequency_cm-1": 98, "symmetry": "Ag", "allowed_in": "Raman", "gruneisen_parameter": 2.1, "slope_cm-1_per_GPa": 1.4, "kinetic_energy_and_motion": "Ti 70%, Si 30%"}, {"frequency_cm-1": 119, "symmetry": "B2g", "allowed_in": "Raman", "gruneisen_parameter": 1.8, "slope_cm-1_per_GPa": 1.4, "kinetic_energy_and_motion": "Ti 70%, Si 30%"}, {"frequency_cm-1": 127, "symmetry": "Au", "allowed_in": "neither Raman nor infrared", "gruneisen_parameter": 1.4, "slope_cm-1_per_GPa": 1.2, "kinetic_energy_and_motion": "Ti 65%, Si 35%"}, {"frequency_cm-1": 133, "symmetry": "B2u", "allowed_in": "infrared", "gruneisen_parameter": 1.2, "slope_cm-1_per_GPa": 1.1, "kinetic_energy_and_motion": "Ti 66%, Si 34%"}, {"frequency_cm-1": 147, "symmetry": "B3g", "allowed_in": "Raman", "gruneisen_parameter": 1.0, "slope_cm-1_per_GPa": 1.0, "kinetic_energy_and_motion": "Ti 73%, Si 27%"}, {"frequency_cm-1": 153, "symmetry": "B2g", "allowed_in": "Raman", "gruneisen_parameter": 1.4, "slope_cm-1_per_GPa": 1.4, "kinetic_energy_and_motion": "Ti 81%, Si 19%"}, {"frequency_cm-1": 155, "symmetry": "Au", "allowed_in": "neither Raman nor infrared", "gruneisen_parameter": 0.9, "slope_cm-1_per_GPa": 0.9, "kinetic_energy_and_motion": "Ti 71%, Si 29%"}, {"frequency_cm-1": 156, "symmetry": "B1g", "allowed_in": "Raman", "gruneisen_parameter": 1.7, "slope_cm-1_per_GPa": 1.8, "kinetic_energy_and_motion": "Ti 76%, Si 24%"}, {"frequency_cm-1": 158, "symmetry": "B3u", "allowed_in": "infrared", "gruneisen_parameter": 1.1, "slope_cm-1_per_GPa": 1.1, "kinetic_energy_and_motion": "Ti 73%, Si 27%"}, {"frequency_cm-1": 160, "symmetry": "B3g", "allowed_in": "Raman", "gruneisen_parameter": 0.9, "slope_cm-1_per_GPa": 1.0, "kinetic_energy_and_motion": "Ti 75%, Si 25%"}, {"frequency_cm-1": 162, "symmetry": "B1u", "allowed_in": "infrared", "gruneisen_parameter": 1.1, "slope_cm-1_per_GPa": 1.2, "kinetic_energy_and_motion": "Ti 72%, Si 28%"}, {"frequency_cm-1": 168, "symmetry": "Ag", "allowed_in": "Raman", "gruneisen_parameter": 1.6, "slope_cm-1_per_GPa": 1.8, "kinetic_energy_and_motion": "Ti 79%, Si 21%"}, {"frequency_cm-1": 173, "symmetry": "Au", "allowed_in": "neither Raman nor infrared", "gruneisen_parameter": 2.1, "slope_cm-1_per_GPa": 2.4, "kinetic_energy_and_motion": "Ti 79%, Si 21%"}, {"frequency_cm-1": 178, "symmetry": "B3g", "allowed_in": "Raman", "gruneisen_parameter": 1.96, "slope_cm-1_per_GPa": 2.3, "kinetic_energy_and_motion": "Ti 78%, Si 22%"}, {"frequency_cm-1": 184, "symmetry": "B1g", "allowed_in": "Raman", "gruneisen_parameter": 2.11, "slope_cm-1_per_GPa": 2.6, "kinetic_energy_and_motion": "Ti 85%"}, {"frequency_cm-1": 185, "symmetry": "B2u", "allowed_in": "infrared", "gruneisen_parameter": 1.65, "slope_cm-1_per_GPa": 2.0, "kinetic_energy_and_motion": "Ti 81%, Si 19%"}, {"frequency_cm-1": 187, "symmetry": "B2g", "allowed_in": "Raman", "gruneisen_parameter": 1.55, "slope_cm-1_per_GPa": 1.9, "kinetic_energy_and_motion": "Ti 82%, Si 18%"}, {"frequency_cm-1": 188, "symmetry": "B1u", "allowed_in": "infrared", "gruneisen_parameter": 2.07, "slope_cm-1_per_GPa": 2.6, "kinetic_energy_and_motion": "Ti 76%, Si 24%"}, {"frequency_cm-1": 192, "symmetry": "B3u", "allowed_in": "infrared", "gruneisen_parameter": 1.64, "slope_cm-1_per_GPa": 2.1, "kinetic_energy_and_motion": "Ti 78%, Si 22%"}, {"frequency_cm-1": 193, "symmetry": "Au", "allowed_in": "neither Raman nor infrared", "gruneisen_parameter": 1.05, "slope_cm-1_per_GPa": 1.4, "kinetic_energy_and_motion": "Ti 66%, Si 34%"}, {"frequency_cm-1": 193, "symmetry": "Ag", "allowed_in": "Raman", "gruneisen_parameter": 1.63, "slope_cm-1_per_GPa": 2.1, "kinetic_energy_and_motion": "Ti 87%"}, {"frequency_cm-1": 200, "symmetry": "B1g", "allowed_in": "Raman", "gruneisen_parameter": 1.52, "slope_cm-1_per_GPa": 2.0, "kinetic_energy_and_motion": "Ti 83%, Si 17%"}, {"frequency_cm-1": 202, "symmetry": "B2u", "allowed_in": "infrared", "gruneisen_parameter": 1.41, "slope_cm-1_per_GPa": 1.9, "kinetic_energy_and_motion": "Ti 73%, Si 27%"}, {"frequency_cm-1": 204, "symmetry": "B3u", "allowed_in": "infrared", "gruneisen_parameter": 1.44, "slope_cm-1_per_GPa": 2.0, "kinetic_energy_and_motion": "Ti 86%"}, {"frequency_cm-1": 206, "symmetry": "B1u", "allowed_in": "infrared", "gruneisen_parameter": 1.21, "slope_cm-1_per_GPa": 1.7, "kinetic_energy_and_motion": "Ti 74%, Si 26%"}, {"frequency_cm-1": 207, "symmetry": "B2g", "allowed_in": "Raman", "gruneisen_parameter": 1.12, "slope_cm-1_per_GPa": 1.5, "kinetic_energy_and_motion": "Ti 77%, Si 23%"}, {"frequency_cm-1": 207, "symmetry": "Ag", "allowed_in": "Raman", "gruneisen_parameter": 1.77, "slope_cm-1_per_GPa": 2.4, "kinetic_energy_and_motion": "Ti 86%"}, {"frequency_cm-1": 209, "symmetry": "B3u", "allowed_in": "infrared", "gruneisen_parameter": 1.49, "slope_cm-1_per_GPa": 2.1, "kinetic_energy_and_motion": "Ti 62%, Si 38%"}, {"frequency_cm-1": 210, "symmetry": "Au", "allowed_in": "neither Raman nor infrared", "gruneisen_parameter": 1.78, "slope_cm-1_per_GPa": 2.5, "kinetic_energy_and_motion": "Ti 89%"}, {"frequency_cm-1": 210, "symmetry": "B3g", "allowed_in": "Raman", "gruneisen_parameter": 1.42, "slope_cm-1_per_GPa": 2.0, "kinetic_energy_and_motion": "Ti 80%, Si 20%"}, {"frequency_cm-1": 213, "symmetry": "B1g", "allowed_in": "Raman", "gruneisen_parameter": 1.08, "slope_cm-1_per_GPa": 1.5, "kinetic_energy_and_motion": "Ti 60%, Si 40%"}, {"frequency_cm-1": 218, "symmetry": "B1u", "allowed_in": "infrared", "gruneisen_parameter": 1.95, "slope_cm-1_per_GPa": 2.8, "kinetic_energy_and_motion": "Ti 87%"}, {"frequency_cm-1": 223, "symmetry": "B2g", "allowed_in": "Raman", "gruneisen_parameter": 2.09, "slope_cm-1_per_GPa": 3.1, "kinetic_energy_and_motion": "Ti 96%"}, {"frequency_cm-1": 225, "symmetry": "B3g", "allowed_in": "Raman", "gruneisen_parameter": 1.78, "slope_cm-1_per_GPa": 2.7, "kinetic_energy_and_motion": "Ti 90%"}, {"frequency_cm-1": 231, "symmetry": "Ag", "allowed_in": "Raman", "gruneisen_parameter": 1.25, "slope_cm-1_per_GPa": 1.9, "kinetic_energy_and_motion": "Ti 72%, Si 28%"}, {"frequency_cm-1": 238, "symmetry": "B1u", "allowed_in": "infrared", "gruneisen_parameter": 1.19, "slope_cm-1_per_GPa": 1.9, "kinetic_energy_and_motion": "Ti 72%, Si 28%"}, {"frequency_cm-1": 239, "symmetry": "B1g", "allowed_in": "Raman", "gruneisen_parameter": 1.49, "slope_cm-1_per_GPa": 2.4, "kinetic_energy_and_motion": "Ti 71%, Si 29%"}, {"frequency_cm-1": 240, "symmetry": "Au", "allowed_in": "neither Raman nor infrared", "gruneisen_parameter": 1.55, "slope_cm-1_per_GPa": 2.5, "kinetic_energy_and_motion": "Ti 87%"}, {"frequency_cm-1": 242, "symmetry": "Ag", "allowed_in": "Raman", "gruneisen_parameter": 1.47, "slope_cm-1_per_GPa": 2.4, "kinetic_energy_and_motion": "Ti 70%, Si 30%"}, {"frequency_cm-1": 242, "symmetry": "B1g", "allowed_in": "Raman", "gruneisen_parameter": 1.67, "slope_cm-1_per_GPa": 2.7, "kinetic_energy_and_motion": "Ti 92%"}, {"frequency_cm-1": 243, "symmetry": "B3u", "allowed_in": "infrared", "gruneisen_parameter": 1.58, "slope_cm-1_per_GPa": 2.6, "kinetic_energy_and_motion": "Ti 78%, Si 22%"}, {"frequency_cm-1": 245, "symmetry": "B2u", "allowed_in": "infrared", "gruneisen_parameter": 1.49, "slope_cm-1_per_GPa": 2.4, "kinetic_energy_and_motion": "Ti 77%, Si 23%"}, {"frequency_cm-1": 248, "symmetry": "B3g", "allowed_in": "Raman", "gruneisen_parameter": 1.57, "slope_cm-1_per_GPa": 2.6, "kinetic_energy_and_motion": "Ti 96%"}, {"frequency_cm-1": 252, "symmetry": "B2g", "allowed_in": "Raman", "gruneisen_parameter": 1.33, "slope_cm-1_per_GPa": 2.2, "kinetic_energy_and_motion": "Ti 65%, Si 35%"}, {"frequency_cm-1": 254, "symmetry": "B1u", "allowed_in": "infrared", "gruneisen_parameter": 1.37, "slope_cm-1_per_GPa": 2.3, "kinetic_energy_and_motion": "Ti 50%, Si 50%"}, {"frequency_cm-1": 258, "symmetry": "B2u", "allowed_in": "infrared", "gruneisen_parameter": 1.5, "slope_cm-1_per_GPa": 2.6, "kinetic_energy_and_motion": "Ti 92%"}, {"frequency_cm-1": 260, "symmetry": "B3u", "allowed_in": "infrared", "gruneisen_parameter": 1.29, "slope_cm-1_per_GPa": 2.2, "kinetic_energy_and_motion": "Ti 82%, Si 18%"}, {"frequency_cm-1": 260, "symmetry": "Au", "allowed_in": "neither Raman nor infrared", "gruneisen_parameter": 1.57, "slope_cm-1_per_GPa": 2.7, "kinetic_energy_and_motion": "Ti 64%, Si 36%"}, {"frequency_cm-1": 264, "symmetry": "B2u", "allowed_in": "infrared", "gruneisen_parameter": 1.7, "slope_cm-1_per_GPa": 3.0, "kinetic_energy_and_motion": "Ti 85%"}, {"frequency_cm-1": 267, "symmetry": "B2g", "allowed_in": "Raman", "gruneisen_parameter": 1.19, "slope_cm-1_per_GPa": 2.1, "kinetic_energy_and_motion": "Ti 78%, Si 22%"}, {"frequency_cm-1": 269, "symmetry": "Ag", "allowed_in": "Raman", "gruneisen_parameter": 1.44, "slope_cm-1_per_GPa": 2.6, "kinetic_energy_and_motion": "Ti 51%, Si 49%"}, {"frequency_cm-1": 269, "symmetry": "B1g", "allowed_in": "Raman", "gruneisen_parameter": 1.48, "slope_cm-1_per_GPa": 2.7, "kinetic_energy_and_motion": "Ti 87%"}, {"frequency_cm-1": 274, "symmetry": "Ag", "allowed_in": "Raman", "gruneisen_parameter": 1.4, "slope_cm-1_per_GPa": 2.6, "kinetic_energy_and_motion": "Ti 58%, Si 42%"}, {"frequency_cm-1": 275, "symmetry": "B3u", "allowed_in": "infrared", "gruneisen_parameter": 1.32, "slope_cm-1_per_GPa": 2.4, "kinetic_energy_and_motion": "Ti 72%, Si 28%"}, {"frequency_cm-1": 280, "symmetry": "B1u", "allowed_in": "infrared", "gruneisen_parameter": 1.31, "slope_cm-1_per_GPa": 2.5, "kinetic_energy_and_motion": "Ti 66%, Si 34%"}, {"frequency_cm-1": 282, "symmetry": "B2g", "allowed_in": "Raman", "gruneisen_parameter": 1.72, "slope_cm-1_per_GPa": 3.2, "kinetic_energy_and_motion": "Si 78%, Ti 22%; stretches Ti–Si"}, {"frequency_cm-1": 288, "symmetry": "Ag", "allowed_in": "Raman", "gruneisen_parameter": 1.51, "slope_cm-1_per_GPa": 2.9, "kinetic_energy_and_motion": "Ti 69%, Si 31%"}, {"frequency_cm-1": 293, "symmetry": "B1u", "allowed_in": "infrared", "gruneisen_parameter": 1.8, "slope_cm-1_per_GPa": 3.5, "kinetic_energy_and_motion": "Si 51%, Ti 49%; stretches Ti–Si"}, {"frequency_cm-1": 294, "symmetry": "B3g", "allowed_in": "Raman", "gruneisen_parameter": 1.53, "slope_cm-1_per_GPa": 3.0, "kinetic_energy_and_motion": "Ti 60%, Si 40%"}, {"frequency_cm-1": 296, "symmetry": "B1g", "allowed_in": "Raman", "gruneisen_parameter": 1.59, "slope_cm-1_per_GPa": 3.1, "kinetic_energy_and_motion": "Si 52%, Ti 48%; stretches Ti–Si"}, {"frequency_cm-1": 300, "symmetry": "B3u", "allowed_in": "infrared", "gruneisen_parameter": 1.67, "slope_cm-1_per_GPa": 3.3, "kinetic_energy_and_motion": "Si 72%, Ti 28%; stretches Ti–Si"}, {"frequency_cm-1": 300, "symmetry": "B3g", "allowed_in": "Raman", "gruneisen_parameter": 1.73, "slope_cm-1_per_GPa": 3.5, "kinetic_energy_and_motion": "Si 57%, Ti 43%; stretches Ti–Si"}, {"frequency_cm-1": 300, "symmetry": "Au", "allowed_in": "neither Raman nor infrared", "gruneisen_parameter": 1.91, "slope_cm-1_per_GPa": 3.8, "kinetic_energy_and_motion": "Si 62%, Ti 38%; stretches Ti–Si"}, {"frequency_cm-1": 303, "symmetry": "B2u", "allowed_in": "infrared", "gruneisen_parameter": 1.65, "slope_cm-1_per_GPa": 3.3, "kinetic_energy_and_motion": "Si 58%, Ti 42%; stretches Ti–Si"}, {"frequency_cm-1": 308, "symmetry": "B2g", "allowed_in": "Raman", "gruneisen_parameter": 1.5, "slope_cm-1_per_GPa": 3.1, "kinetic_energy_and_motion": "Ti 86%"}, {"frequency_cm-1": 309, "symmetry": "B1u", "allowed_in": "infrared", "gruneisen_parameter": 1.65, "slope_cm-1_per_GPa": 3.4, "kinetic_energy_and_motion": "Ti 54%, Si 46%"}, {"frequency_cm-1": 311, "symmetry": "Au", "allowed_in": "neither Raman nor infrared", "gruneisen_parameter": 1.57, "slope_cm-1_per_GPa": 3.3, "kinetic_energy_and_motion": "Si 65%, Ti 35%; stretches Ti–Si"}, {"frequency_cm-1": 318, "symmetry": "B2u", "allowed_in": "infrared", "gruneisen_parameter": 1.48, "slope_cm-1_per_GPa": 3.1, "kinetic_energy_and_motion": "Si 70%, Ti 30%; stretches Ti–Si"}, {"frequency_cm-1": 322, "symmetry": "B3u", "allowed_in": "infrared", "gruneisen_parameter": 1.53, "slope_cm-1_per_GPa": 3.3, "kinetic_energy_and_motion": "Si 76%, Ti 24%; stretches Ti–Si"}, {"frequency_cm-1": 328, "symmetry": "B3g", "allowed_in": "Raman", "gruneisen_parameter": 1.26, "slope_cm-1_per_GPa": 2.8, "kinetic_energy_and_motion": "Si 76%, Ti 24%; stretches Ti–Si"}, {"frequency_cm-1": 331, "symmetry": "B1g", "allowed_in": "Raman", "gruneisen_parameter": 1.22, "slope_cm-1_per_GPa": 2.7, "kinetic_energy_and_motion": "Si 82%, Ti 18%; stretches Ti–Si"}, {"frequency_cm-1": 332, "symmetry": "B2g", "allowed_in": "Raman", "gruneisen_parameter": 1.38, "slope_cm-1_per_GPa": 3.1, "kinetic_energy_and_motion": "Si 70%, Ti 30%; stretches Ti–Si"}, {"frequency_cm-1": 333, "symmetry": "B1u", "allowed_in": "infrared", "gruneisen_parameter": 1.48, "slope_cm-1_per_GPa": 3.3, "kinetic_energy_and_motion": "Si 60%, Ti 40%; stretches Ti–Si"}, {"frequency_cm-1": 335, "symmetry": "Ag", "allowed_in": "Raman", "gruneisen_parameter": 1.55, "slope_cm-1_per_GPa": 3.5, "kinetic_energy_and_motion": "Si 72%, Ti 28%; stretches Ti–Si"}, {"frequency_cm-1": 340, "symmetry": "B3u", "allowed_in": "infrared", "gruneisen_parameter": 1.54, "slope_cm-1_per_GPa": 3.5, "kinetic_energy_and_motion": "Ti 53%, Si 47%; stretches Ti–Si"}, {"frequency_cm-1": 340, "symmetry": "Au", "allowed_in": "neither Raman nor infrared", "gruneisen_parameter": 1.27, "slope_cm-1_per_GPa": 2.9, "kinetic_energy_and_motion": "Si 52%, Ti 48%; stretches Ti–Si"}, {"frequency_cm-1": 349, "symmetry": "B1g", "allowed_in": "Raman", "gruneisen_parameter": 1.66, "slope_cm-1_per_GPa": 3.9, "kinetic_energy_and_motion": "Si 77%, Ti 23%; stretches Ti–Si"}, {"frequency_cm-1": 349, "symmetry": "Ag", "allowed_in": "Raman", "gruneisen_parameter": 1.44, "slope_cm-1_per_GPa": 3.4, "kinetic_energy_and_motion": "Si 67%, Ti 33%; stretches Ti–Si"}, {"frequency_cm-1": 349, "symmetry": "B2u", "allowed_in": "infrared", "gruneisen_parameter": 1.41, "slope_cm-1_per_GPa": 3.3, "kinetic_energy_and_motion": "Si 61%, Ti 39%; stretches Ti–Si"}, {"frequency_cm-1": 352, "symmetry": "B3g", "allowed_in": "Raman", "gruneisen_parameter": 1.59, "slope_cm-1_per_GPa": 3.7, "kinetic_energy_and_motion": "Si 68%, Ti 32%; stretches Ti–Si"}, {"frequency_cm-1": 352, "symmetry": "B2g", "allowed_in": "Raman", "gruneisen_parameter": 1.7, "slope_cm-1_per_GPa": 4.0, "kinetic_energy_and_motion": "Si 70%, Ti 30%; stretches Ti–Si"}, {"frequency_cm-1": 375, "symmetry": "Ag", "allowed_in": "Raman", "gruneisen_parameter": 1.41, "slope_cm-1_per_GPa": 3.5, "kinetic_energy_and_motion": "Si 76%, Ti 24%; stretches Ti–Si"}, {"frequency_cm-1": 376, "symmetry": "B3u", "allowed_in": "infrared", "gruneisen_parameter": 1.41, "slope_cm-1_per_GPa": 3.5, "kinetic_energy_and_motion": "Si 76%, Ti 24%; stretches Ti–Si"}, {"frequency_cm-1": 377, "symmetry": "B2u", "allowed_in": "infrared", "gruneisen_parameter": 1.22, "slope_cm-1_per_GPa": 3.1, "kinetic_energy_and_motion": "Si 79%, Ti 21%; stretches Ti–Si"}, {"frequency_cm-1": 378, "symmetry": "B1g", "allowed_in": "Raman", "gruneisen_parameter": 1.31, "slope_cm-1_per_GPa": 3.3, "kinetic_energy_and_motion": "Si 72%, Ti 28%; stretches Ti–Si"}, {"frequency_cm-1": 379, "symmetry": "Au", "allowed_in": "neither Raman nor infrared", "gruneisen_parameter": 1.36, "slope_cm-1_per_GPa": 3.4, "kinetic_energy_and_motion": "Si 74%, Ti 26%; stretches Ti–Si"}, {"frequency_cm-1": 383, "symmetry": "B1u", "allowed_in": "infrared", "gruneisen_parameter": 1.42, "slope_cm-1_per_GPa": 3.6, "kinetic_energy_and_motion": "Si 85%; stretches Ti–Si"}, {"frequency_cm-1": 383, "symmetry": "B3g", "allowed_in": "Raman", "gruneisen_parameter": 1.39, "slope_cm-1_per_GPa": 3.5, "kinetic_energy_and_motion": "Si 73%, Ti 27%; stretches Ti–Si"}, {"frequency_cm-1": 387, "symmetry": "B2g", "allowed_in": "Raman", "gruneisen_parameter": 1.44, "slope_cm-1_per_GPa": 3.7, "kinetic_energy_and_motion": "Si 83%, Ti 17%; stretches Ti–Si"}, {"frequency_cm-1": 406, "symmetry": "B1u", "allowed_in": "infrared", "gruneisen_parameter": 1.52, "slope_cm-1_per_GPa": 4.1, "kinetic_energy_and_motion": "Si 65%, Ti 35%; stretches Ti–Si"}, {"frequency_cm-1": 406, "symmetry": "B3u", "allowed_in": "infrared", "gruneisen_parameter": 1.47, "slope_cm-1_per_GPa": 4.0, "kinetic_energy_and_motion": "Si 70%, Ti 30%; stretches Ti–Si"}, {"frequency_cm-1": 407, "symmetry": "B2g", "allowed_in": "Raman", "gruneisen_parameter": 1.53, "slope_cm-1_per_GPa": 4.2, "kinetic_energy_and_motion": "Si 66%, Ti 34%; stretches Ti–Si"}, {"frequency_cm-1": 414, "symmetry": "Ag", "allowed_in": "Raman", "gruneisen_parameter": 1.58, "slope_cm-1_per_GPa": 4.4, "kinetic_energy_and_motion": "Si 62%, Ti 38%; stretches Ti–Si"}, {"frequency_cm-1": 428, "symmetry": "B2u", "allowed_in": "infrared", "gruneisen_parameter": 1.46, "slope_cm-1_per_GPa": 4.2, "kinetic_energy_and_motion": "Si 74%, Ti 26%; stretches Ti–Si"}, {"frequency_cm-1": 430, "symmetry": "B2g", "allowed_in": "Raman", "gruneisen_parameter": 1.43, "slope_cm-1_per_GPa": 4.1, "kinetic_energy_and_motion": "Si 85%, Ti 15%; stretches Ti–Si"}, {"frequency_cm-1": 430, "symmetry": "B3u", "allowed_in": "infrared", "gruneisen_parameter": 1.5, "slope_cm-1_per_GPa": 4.3, "kinetic_energy_and_motion": "Si 69%, Ti 31%; stretches Ti–Si"}, {"frequency_cm-1": 435, "symmetry": "Ag", "allowed_in": "Raman", "gruneisen_parameter": 1.56, "slope_cm-1_per_GPa": 4.5, "kinetic_energy_and_motion": "Si 78%, Ti 22%; stretches Ti–Si"}, {"frequency_cm-1": 436, "symmetry": "B1u", "allowed_in": "infrared", "gruneisen_parameter": 1.48, "slope_cm-1_per_GPa": 4.3, "kinetic_energy_and_motion": "Si 74%, Ti 26%; stretches Ti–Si"}, {"frequency_cm-1": 436, "symmetry": "Au", "allowed_in": "neither Raman nor infrared", "gruneisen_parameter": 1.52, "slope_cm-1_per_GPa": 4.4, "kinetic_energy_and_motion": "Si 69%, Ti 31%; stretches Ti–Si"}, {"frequency_cm-1": 439, "symmetry": "B3g", "allowed_in": "Raman", "gruneisen_parameter": 1.52, "slope_cm-1_per_GPa": 4.5, "kinetic_energy_and_motion": "Si 77%, Ti 23%; stretches Ti–Si"}, {"frequency_cm-1": 447, "symmetry": "B1g", "allowed_in": "Raman", "gruneisen_parameter": 1.54, "slope_cm-1_per_GPa": 4.6, "kinetic_energy_and_motion": "Si 71%, Ti 29%; stretches Ti–Si"}, {"frequency_cm-1": 482, "symmetry": "B3u", "allowed_in": "infrared", "gruneisen_parameter": 1.4, "slope_cm-1_per_GPa": 4.5, "kinetic_energy_and_motion": "Si 89%; stretches Ti–Si"}, {"frequency_cm-1": 484, "symmetry": "Ag", "allowed_in": "Raman", "gruneisen_parameter": 1.41, "slope_cm-1_per_GPa": 4.5, "kinetic_energy_and_motion": "Si 88%; stretches Ti–Si"}, {"frequency_cm-1": 495, "symmetry": "B1u", "allowed_in": "infrared", "gruneisen_parameter": 1.39, "slope_cm-1_per_GPa": 4.6, "kinetic_energy_and_motion": "Si 85%, Ti 15%; stretches Ti–Si"}, {"frequency_cm-1": 497, "symmetry": "B2g", "allowed_in": "Raman", "gruneisen_parameter": 1.39, "slope_cm-1_per_GPa": 4.6, "kinetic_energy_and_motion": "Si 85%, Ti 15%; stretches Ti–Si"}], "bulk_modulus_GPa": 150, "percent_change_of_axes_for_1_percent_of_volume": {"a": 0.32, "b": 0.34, "c": 0.33}}, "structure": {"cell": {"a": 6.488, "b": 12.638, "c": 6.62}, "sites": [["Ti", "4c", 0.1643, 0.25, 0.0039], ["Ti", "8d", 0.0019, 0.0958, 0.6768], ["Ti", "8d", 0.1594, 0.6261, 0.8271], ["Si", "4c", 0.0397, 0.25, 0.3926], ["Si", "4c", 0.2997, 0.25, 0.6426], ["Si", "8d", 0.1743, 0.0381, 0.0339]], "relaxed_in": "r²SCAN", "starting_structure": "a calculated one from the Materials Cloud three-dimensional crystals database, as copied in the data set Massive Atomic Diversity"}, "ground_state": {"method": "r²SCAN", "program": "dft", "energy_above_hull_meV_per_atom": 0, "magnetic_order": "none"}, "notes_on_the_results": {"notes": ["If it's really a metal, free electrons largely hide the infrared lines.", "A separate calculation of its harmonic spectrum, by frozen waves, found no imaginary mode at its own wavevectors."]}, "run_times": {"this_property": ["r²SCAN relaxation in a fixed cell, 6 runs (36 atoms, 180 k-points): from 68 s (3 steps) to 1.7 min (4 steps) on 16 vCPUs (AMD EPYC), summing to 8.3 min.", "r²SCAN DFPT Γ-point phonons with their ground state, 3 runs (36 atoms, 180 k-points): 2.3 to 3.6 h each on 16 vCPUs (AMD EPYC), summing to 9.2 h.", "Together these used 150 vCPU-hours."]}}